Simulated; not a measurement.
{"formula": "CoRu7", "space_group": "P-6m2", "property": "shifts of the vibrations at Γ with pressure", "method": {"name": "harmonic modes at Γ, from force constants by displacements in r²SCAN, in cells with 2% less and more volume, with the shape and atoms relaxed, in the same magnetic order", "program": "The DFT code, with our own scripts for the modes and their slopes", "known_error": "In our only test on a metal, Sb, the slope was nearly twice the measured one, while in 14 insulators without moments, half of 62 measured slopes, all under 10 cm⁻¹ per GPa, were met within 0.4."}, "notes": ["A Grüneisen parameter is −d ln ν/d ln V, and a slope is that times the frequency over the bulk modulus, both at zero pressure and 0 K.", "In our tests, two codes' Grüneisen parameters differed by up to 0.15 for lines above 170 cm⁻¹, and mostly by up to 0.4 for those from 90 to 150, and none under 90 was compared. For a line near 90 cm⁻¹ that pressure softens fast, they were −5.9 and −4.4.", "The magnetic order lowers the symmetry, and so splits some lines. Their means are given.", "The k-points can move a metal's low modes far: in our tests a denser mesh raised one by half in one metal, and made a large imaginary one real in another.", "The remaining notes are on the crystal's structure and ground state.", "r²SCAN puts the magnetic metals Cr, Fe and Co too low in energy beside many of their compounds, so one that has been made can seem unstable, most of all where that element is among its competing phases.", "r²SCAN can give a metal moments that are too large, or that the real one lacks, and can choose the wrong order."], "caution": "Some of these results are doubtful; see the notes after them.", "structure": {"cell": {"a": 5.368, "c": 4.224}, "sites": [["Co", "1a", 0, 0, 0], ["Ru", "1d", "1/3", "2/3", 0.5], ["Ru", "3j", 0.5001, 0.4999, 0], ["Ru", "3k", 0.838, 0.162, 0.5]], "relaxed_in": "r²SCAN", "starting_structure": "an ordered model of a disordered alloy, made by putting other elements into a structure from the Materials Project or the Crystallography Open Database and relaxing it with the learned potential PET-OMat"}, "values": {"highest_mode_slope_cm-1_per_GPa": 2.2, "highest_mode_gruneisen_parameter": 2.7, "least_gruneisen_parameter_of_modes_from_50_cm-1": 1.9, "modes": [{"frequency_cm-1": 123, "symmetry": "A2′", "allowed_in": "neither Raman nor infrared", "gruneisen_parameter": 2.0, "slope_cm-1_per_GPa": 0.8, "kinetic_energy_and_motion": "Ru 100%"}, {"frequency_cm-1": 134, "symmetry": "E′", "allowed_in": "Raman and infrared", "gruneisen_parameter": 2.6, "slope_cm-1_per_GPa": 1.1, "kinetic_energy_and_motion": "Ru 88%"}, {"frequency_cm-1": 172, "symmetry": "E″", "allowed_in": "Raman", "gruneisen_parameter": 1.9, "slope_cm-1_per_GPa": 1.1, "kinetic_energy_and_motion": "Ru 100%"}, {"frequency_cm-1": 180, "symmetry": "A2″", "allowed_in": "infrared", "gruneisen_parameter": 2.29, "slope_cm-1_per_GPa": 1.3, "kinetic_energy_and_motion": "Ru 97%"}, {"frequency_cm-1": 181, "symmetry": "E″", "allowed_in": "Raman", "gruneisen_parameter": 3.19, "slope_cm-1_per_GPa": 1.9, "kinetic_energy_and_motion": "Ru 100%"}, {"frequency_cm-1": 188, "symmetry": "E′", "allowed_in": "Raman and infrared", "gruneisen_parameter": 2.12, "slope_cm-1_per_GPa": 1.3, "kinetic_energy_and_motion": "Ru 94%"}, {"frequency_cm-1": 197, "symmetry": "E′", "allowed_in": "Raman and infrared", "gruneisen_parameter": 3.16, "slope_cm-1_per_GPa": 2.0, "kinetic_energy_and_motion": "Ru 58%, Co 42%"}, {"frequency_cm-1": 199, "symmetry": "A2′", "allowed_in": "neither Raman nor infrared", "gruneisen_parameter": 2.24, "slope_cm-1_per_GPa": 1.4, "kinetic_energy_and_motion": "Ru 100%"}, {"frequency_cm-1": 205, "symmetry": "E′", "allowed_in": "Raman and infrared", "gruneisen_parameter": 3.43, "slope_cm-1_per_GPa": 2.3, "kinetic_energy_and_motion": "Ru 78%, Co 22%"}, {"frequency_cm-1": 214, "symmetry": "A2″", "allowed_in": "infrared", "gruneisen_parameter": 2.55, "slope_cm-1_per_GPa": 1.8, "kinetic_energy_and_motion": "Co 76%, Ru 24%"}, {"frequency_cm-1": 217, "symmetry": "E′", "allowed_in": "Raman and infrared", "gruneisen_parameter": 2.05, "slope_cm-1_per_GPa": 1.4, "kinetic_energy_and_motion": "Ru 90%"}, {"frequency_cm-1": 228, "symmetry": "A1′", "allowed_in": "Raman", "gruneisen_parameter": 2.72, "slope_cm-1_per_GPa": 2.0, "kinetic_energy_and_motion": "Ru 100%"}, {"frequency_cm-1": 239, "symmetry": "A1′", "allowed_in": "Raman", "gruneisen_parameter": 3.04, "slope_cm-1_per_GPa": 2.3, "kinetic_energy_and_motion": "Ru 100%"}, {"frequency_cm-1": 257, "symmetry": "A2″", "allowed_in": "infrared", "gruneisen_parameter": 2.7, "slope_cm-1_per_GPa": 2.2, "kinetic_energy_and_motion": "Ru 88%"}], "bulk_modulus_GPa": 311, "percent_change_of_axes_for_1_percent_of_volume": {"a": 0.35, "c": 0.29}}, "ground_state": {"method": "r²SCAN", "program": "dft", "energy_above_hull_meV_per_atom": 77, "magnetic_order": "antiferromagnetic"}, "notes_on_the_results": {"notes": ["If it's really a metal, free electrons largely hide the infrared lines.", "A separate calculation of its harmonic spectrum, by frozen waves, found no imaginary mode at its own wavevectors.", "The remaining notes are on the crystal's structure and ground state.", "A non-collinear magnetic order, of which none was calculated, is likely to be lower."]}, "run_times": {"this_property": ["r²SCAN relaxation in a fixed cell, 6 runs (16 atoms, 432 k-points, spin-polarised): from 54 s (3 steps) to 78 s (4 steps) on 16 vCPUs (AMD EPYC), summing to 6.7 min.", "r²SCAN finite-difference Γ-point phonons with their ground state, 3 runs (16 atoms, 432 k-points, spin-polarised): 73 to 83 min each on 16 vCPUs (AMD EPYC), summing to 4.0 h.", "Together these used 66 vCPU-hours."]}}